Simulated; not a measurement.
{"defect": "a vacancy of N", "passivant": "2 H", "place": "0.2 Å into the Si from interface 1, Si(001) under Si₂N₂O", "stack": "Si₂N₂O on Si(001)", "series": ["the passivants of one N vacancy (at N134, a vacancy of N) in a stack of Si₂N₂O on Si(001), by the passivant"], "model": "The clean cell has 244 atoms and is 11.5 × 11.5 Å in the plane. It repeats 18 Å of Si and 10 Å of amorphous Si₂N₂O, with no vacuum. In the plane the Si has r²SCAN's lattice constant (a = 5.444 Å). The film is one small, fully bonded network of about 2.9 g/cm³, which stands in for the glass. The channel's atoms with one, two and three bonds to O or N number 2, 6 and 1 at interface 1, and 2, 6 and 1 at interface 2. The cell is one of 48 networks that were annealed by switching bonds under a model of springs, with eight H atoms on chosen sorts of site. The learned potential PET-MAD relaxed the lowest, and r²SCAN chose among eight for a low energy, a clean gap, a small field in the channel and a usual density. The first choice broke bonds as it aged, and this is a later one. The cell was aged until 47 anneals and pushes with PET-MAD proposed nothing that r²SCAN put 0.01 eV lower. r²SCAN then relaxed its atoms and its period. A real interface has many local structures, and this is only one.", "method": "Plane-wave PAW DFT in our DFT code, with waves that fade out about a cutoff of 510 eV and end at 561, the one k-point (¼, ¼, ¼) and 0.01 eV of Gaussian smearing. The meta-GGA r²SCAN and the screened hybrid HSE06 each relaxed all the atoms, at a fixed lattice. The learned potential PET-MAD, which knows no charge, relaxed 72 starts of the bare defect and 60 with the passivant, and proposed their forms. Rough neutral single points, and then the relaxed states' orbitals, suggested which charges could be stable with the Fermi level between about -1.5 and 2.7 eV on HSE06's scale below. No charge past ±4 was tried, nor past ±2 in a cell that differs from the clean one only by an O atom or an added H. r²SCAN relaxed the likeliest forms, and any that were built by rule, with the charge +3, +1, 0 or −1 when bare and +3, +2, +1, 0 or −1 with the passivant. In each charge that the bare defect or the passivated one held, it also relaxed any new form among the lowest two that another learned potential found from those forms and 32 or more distortions. For the bare and the passivated defect that search had two rounds, whose starts and forms are counted together, repeats included. The second had more and other distortions, and handed up to twice as many forms to r²SCAN. HSE06 relaxed the lowest of them, and further starts. Each charge's lowest state was then solved again with a free spin and a search for lower electronic states. A charge counts only if it stays at the defect, and its periodic images are removed by this study's own solution of Komsa and Pasquarello's model for layered dielectrics. The single points are only of the charges that HSE06 holds. So small a cell can't show a shallow level. A layer's band edges are calculated apart, in the same functional on a k-mesh, and lined up by the potential at its inner atoms. They are the bulk material's, and lack a thin layer's confinement, though a monolayer's are those of the lone sheet. A crystal's have r²SCAN's shift from spin–orbit coupling, which nothing else has, and a glass's lie in the tails of its bands. No energy has vibrations or temperature.", "known_errors": "Against 10 measured activation energies of H₂'s reaction with dangling bonds and of the H's loss, with zero-point terms, HSE06 was 0.35 eV off on average (16% of their size). That missed our marks, but beat predicting no change between like cases. The others' mean misses were: HISS 0.36 eV (17%), r²SCAN 0.39 eV (18%). At the Si and Ge of a channel, its barriers counted from H₂ in the gas were on average 0.33 eV too low (21%), and its energies to free an H atom 0.48 eV too high (18%). Some of the measured barriers count from H₂ dissolved in the oxide, which could move that first error by 0.1 eV (6%) either way. Those are all in Si, SiGe, SiC or SiO₂, and no other material's, passivant's or step's energy was checked. r²SCAN's anharmonic X–H stretches were on average 2.6% from 12 measured ones, some of them on free surfaces. That failed our check, as it did no better between like cases than predicting no change. Against 10 measured levels of dangling bonds at Si and SiC under SiO₂, HSE06 was 0.58 eV off on average (28% of the gap). That failed our check, as it did no better between like cases than predicting no change. On Si its +1/0 levels were on average 0.31 eV too low (28%), and its 0/−1 levels 0.13 eV too high (12%). On SiC those of a C adatom over a second-layer C, which may not be the measured centre, were 2.01 eV too high (62%). Against 46 measured levels of main-group defects in bulk crystals, placed in the middle of such stacks' channels, HSE06 gave a value for 43, and was 0.13 eV off on average (7% of the gap). That missed our marks, but beat predicting no change between like cases. Against 24 measured levels of transition metals placed likewise, HSE06 was 0.18 eV off on average (13% of the gap). That passed our check. Against 9 measured levels in insulators, which are less surely assigned, HSE06 gave a value for 7, and was 0.54 eV off on average (8% of the insulator's calculated gap), mostly too low. That missed our marks, but beat predicting no change between like cases. Against 36 measured valence offsets at insulators, HSE06 was 0.73 eV off on average (36% of their size), mostly too low. That missed our marks, but beat predicting no change between like cases. HSE06's isotropic hyperfine couplings were a median of 22% from 9 measured ones. That missed our marks, but beat predicting no change between like cases. A 4×4 k-mesh moved r²SCAN's formation energies of seven defects by up to 0.03 eV (about 1%) in a stack on Si that is 12 Å wide, and a Si vacancy's by 0.18 eV (about 5%) in one of 11 Å. The search for forms had one round unless the method says two, and it can miss a lower one, above all in a glass. After one round, a harder search put some charge over 0.1 eV lower in r²SCAN in 18 of 70 random defects, by 0.55 eV on average (19% of those formation energies) and up to 1.3. After two, a third round did so in 8 of 50 others, by 0.47 eV on average (23% of those formation energies) and up to 1.0. A state with fewer than two unpaired electrons had our DFT code's light search for lower electronic states, and its standard one lowered none of 180 such states. In 139 defects, VASP's r²SCAN levels on the same structures differed by 0.02 eV on average (0.8% of the first layer's HSE06 gap). In 73 cases drawn at random, a wider search from another seed found a passivated form over 0.1 eV lower in r²SCAN for 21, by up to 3.44 eV (74% of its binding energy). In 69 cases, VASP's r²SCAN binding energy on the same structures differed by 0.03 eV on average (0.5%).", "notes": ["In HSE06's charge +3 the passivant has left the vacancy's neighbours, and bonds only to N158 and N128. The stack's own O235 lies within 1.2 Å of the vacant site, so that charge's energies and levels aren't those of an open vacancy.", "In HSE06's charge +2 the passivant has left the vacancy's neighbours, and bonds only to N158 and N128. The stack's own O235 lies within 1.2 Å of the vacant site, so that charge's energies and levels aren't those of an open vacancy.", "In HSE06's charge +1 the passivant has left the vacancy's neighbours, and bonds only to N157 and N138. That charge's energies and levels are those of the open vacancy with the passivant beside it.", "The lone interstitial: In HSE06's charge +1 it brings the new bonds N126–Si211, N152–Si209 and N155–H245.", "Bare: In HSE06's charge +1 a neighbouring O has moved into the vacant site and left its own, which makes another defect. So a level between such a charge and another joins two different defects.", "With the passivant: In HSE06's charge +3 and +2 a neighbouring O has moved into the vacant site and left its own, which makes another defect. So a level between such a charge and another joins two different defects.", "With the passivant: At a level outside the gap of Si, one of the two charges would in time give its carrier to those bands. It stays at the defect here, since this thin cell's gap is wider or its own atoms hold it."], "conventions": "Edges, levels and orbitals count from each functional's own valence edge of Si, where that layer comes nearest to the bare defect, though a lone interstitial inside that layer counts from the edge at its own place. A built-in field makes that edge vary with depth, which moves any energy that changes the charge. A binding energy is what it takes to remove the passivant, and a reaction energy is negative where passivation gives energy off. An energy at an edge or at mid-gap has the Fermi level there in Si, and each defect in its lowest held charge. Atoms keep their numbers in the clean stack, added ones follow those, and z runs across the layers. Each near atom is at its periodic image nearest the defect, so a bond may cross the cell's edge. An IAO charge is an atom's charge in our DFT code's intrinsic atomic orbitals.", "band_edges_eV": {"HSE06": {"Si": {"valence": 0.0, "conduction": 1.13}, "amorphous Si₂N₂O": {"valence": -1.5, "conduction": 3.51}}, "HISS": {"Si": {"valence": 0.0, "conduction": 1.41}, "amorphous Si₂N₂O": {"valence": -1.8, "conduction": 4.08}}, "TASK": {"Si": {"valence": 0.0, "conduction": 1.0}, "amorphous Si₂N₂O": {"valence": -1.39, "conduction": 3.9}}, "r²SCAN": {"Si": {"valence": 0.0, "conduction": 0.76}, "amorphous Si₂N₂O": {"valence": -1.14, "conduction": 2.93}}, "G₀W₀ from HSE06, in the bulk crystal, on HSE06's scale, with no like correction to the defect's levels": {"known_error": "G₀W₀'s edges aren't shown to be better than the hybrids'. It has no vertex terms or vibrations, its gap of Si is 1.41 eV, or 26% over the 1.12 measured at room temperature, and a start from r²SCAN made seven crystals' gaps 6 to 15% narrower.", "Si": {"valence": -0.55, "conduction": 0.86}}}, "binding_energy_eV": {"against 2 free H atoms": {"with both in charge +1": {"HSE06": 5.16, "HISS": 5.2, "r²SCAN": 5.16}, "with both in charge 0": {"HSE06": 4.91, "HISS": 5.12, "r²SCAN": 5.04}, "with both in charge −1": {"HSE06": 4.68, "HISS": 4.83, "r²SCAN": 4.8}, "at the valence edge": {"HSE06": 5.16, "HISS": 5.2, "r²SCAN": 5.16}, "at mid-gap": {"HSE06": 5.16, "HISS": 5.2, "r²SCAN": 5.12}, "at the conduction edge": {"HSE06": 4.68, "HISS": 4.83, "r²SCAN": 4.81}}, "against 2 separate atoms of interstitial H, as found at one place 4.5 Å into the amorphous Si₂N₂O": {"at the valence edge, where HSE06 gives that the charge +1": {"HSE06": -2.05, "r²SCAN": -1.48}, "at mid-gap, where HSE06 gives that the charge +1": {"HSE06": -0.92, "r²SCAN": -0.75}, "at the conduction edge, where HSE06 gives that the charge +1": {"HSE06": -0.27}}}, "reaction_energy_at_mid-gap_eV": {"exchanging atoms with H₂ molecules": {"HSE06": -0.63, "HISS": -0.68, "r²SCAN": -0.45}}, "effect on the gap of Si": {"bare, it has a deep level in the gap; with the passivant, it has a deep level in the gap, but in charge +1 the passivant has left the vacancy": ["HSE06", "HISS", "TASK", "r²SCAN"]}, "lowest_held_charges_as_the_Fermi_level_rises_through_that_gap": {"bare": {"HSE06": ["+1", "0", "−1"], "HISS": ["+1", "0", "−1"], "TASK": ["+1", "0", "−1"], "r²SCAN": ["+1", "0", "−1"]}, "passivated": {"HSE06": ["+1", "0", "−1"], "HISS": ["+1", "0", "−1"], "TASK": ["+1", "0", "−1"], "r²SCAN": ["+1", "0"]}}, "charge_transition_levels_eV": {"bare": {"+1/0": {"HSE06": 0.65, "HISS": 0.81, "TASK": 0.36, "r²SCAN": 0.34}, "0/−1": {"HSE06": 0.76, "HISS": 1.08, "TASK": 0.51, "r²SCAN": 0.53}}, "passivated": {"+3/+2, which are never the lowest together in HSE06": {"HSE06": 0.05, "HISS": 0.12, "TASK": -0.18, "r²SCAN": -0.18}, "+3/+1": {"HSE06": -0.48, "HISS": -0.33, "TASK": -0.89, "r²SCAN": -0.68}, "+1/0": {"HSE06": 0.9, "HISS": 0.9, "TASK": 0.38, "r²SCAN": 0.46}, "0/−1": {"HSE06": 0.99, "HISS": 1.36, "TASK": 0.73}}}, "agreement_of_the_functionals": {"spread_of_the_binding_energy_at_mid-gap": "0.08 eV, or 2% of HSE06's binding energy", "all_give_the_reaction_with_the_elements_one_sign": true}, "bare_at_mid-gap_in_HSE06": [{"charge": "+1", "net_spin_moment_mu_B": 0, "atoms": [{"atom": "Si215", "bonds_angstrom": {"N141": 1.727, "N158": 1.741, "O235": 1.756, "Si180": 2.355}, "bond_angles_degrees": [84.7, 104.5, 105.2, 110.8, 119.8, 124.0], "iao_charge": 1.13, "iao_charge_in_the_clean_stack": 1.55}, {"atom": "Si112", "bonds_angstrom": {"N128": 1.709, "O235": 1.918, "Si103": 2.367, "Si104": 2.42}, "bond_angles_degrees": [101.4, 108.9, 109.6, 110.0, 111.1, 115.4], "iao_charge": 0.82, "iao_charge_in_the_clean_stack": 0.84}, {"atom": "Si110", "bonds_angstrom": {"N157": 1.789, "O235": 1.968, "Si101": 2.343, "Si102": 2.362}, "bond_angles_degrees": [100.9, 106.8, 109.5, 111.0, 111.8, 116.2], "iao_charge": 0.83, "iao_charge_in_the_clean_stack": 0.83}, {"atom": "Si180", "bonds_angstrom": {"O223": 1.637, "N131": 1.692, "N138": 1.754, "Si215": 2.355}, "bond_angles_degrees": [92.9, 95.8, 104.8, 109.6, 115.1, 138.4], "iao_charge": 1.26, "iao_charge_in_the_clean_stack": 1.65}, {"atom": "O235", "bonds_angstrom": {"Si215": 1.756, "Si112": 1.918, "Si110": 1.968}, "bond_angles_degrees": [116.7, 119.2, 123.8], "iao_charge": -0.8, "iao_charge_in_the_clean_stack": -0.92}], "distances_across_the_defect_angstrom": {"Si215–Si112": 3.13, "Si215–Si110": 3.21, "Si112–Si110": 3.43}, "new_bonds_angstrom": {"Si110–O235": 1.97, "Si112–O235": 1.92, "Si180–Si215": 2.36}, "broken_bonds_angstrom": {"Si180–O235": 3.57}, "largest_move_of_a_host_atom_angstrom": {"within 5 Å": 2.57, "beyond": 0.27}, "included_correction_for_periodic_images_eV": 0.09}], "passivated_in_HSE06": [{"charge": "+3", "net_spin_moment_mu_B": 0, "atoms": [{"atom": "H245", "bonds_angstrom": {"N158": 1.028}, "iao_charge": 0.32}, {"atom": "H246", "bonds_angstrom": {"N128": 1.019}, "iao_charge": 0.32}, {"atom": "Si215", "bonds_angstrom": {"O235": 1.642, "N141": 1.715, "N158": 1.886, "Si180": 2.366}, "bond_angles_degrees": [85.6, 103.6, 105.3, 108.2, 122.6, 123.8], "iao_charge": 1.14, "iao_charge_in_the_clean_stack": 1.55}, {"atom": "Si112", "bonds_angstrom": {"O235": 1.726, "N128": 1.765, "Si103": 2.345, "Si104": 2.453}, "bond_angles_degrees": [99.0, 104.0, 107.1, 109.2, 111.6, 125.6], "iao_charge": 0.87, "iao_charge_in_the_clean_stack": 0.84}, {"atom": "Si110", "bonds_angstrom": {"N157": 1.745, "Si101": 2.306, "Si102": 2.32}, "bond_angles_degrees": [116.9, 117.2, 119.1], "iao_charge": 0.72, "iao_charge_in_the_clean_stack": 0.83}, {"atom": "N128", "bonds_angstrom": {"H246": 1.019, "Si189": 1.707, "Si112": 1.765}, "bond_angles_degrees": [106.9, 109.5, 141.7], "iao_charge": -1.0, "iao_charge_in_the_clean_stack": -1.09}, {"atom": "Si199", "bonds_angstrom": {"N159": 1.658, "N146": 1.696, "N141": 1.735, "O228": 1.81}, "bond_angles_degrees": [84.4, 108.2, 110.8, 111.0, 117.4, 119.8], "iao_charge": 1.54, "iao_charge_in_the_clean_stack": 1.48}, {"atom": "Si180", "bonds_angstrom": {"O223": 1.639, "N131": 1.679, "N138": 1.752, "Si215": 2.366}, "bond_angles_degrees": [93.9, 97.0, 106.8, 109.8, 116.5, 133.0], "iao_charge": 1.28, "iao_charge_in_the_clean_stack": 1.65}], "distances_across_the_defect_angstrom": {"Si215–Si112": 3.01, "Si215–Si110": 3.69, "Si112–Si110": 3.93}, "new_bonds_angstrom": {"Si112–O235": 1.73, "N128–H246": 1.02, "N158–H245": 1.03, "Si180–Si215": 2.37, "Si199–O228": 1.81}, "broken_bonds_angstrom": {"N128–Si199": 3.21, "Si180–O235": 3.55}, "largest_move_of_a_host_atom_angstrom": {"within 5 Å": 2.46, "beyond": 0.33}, "localised_orbitals": [{"eV": 0.22, "spin": "both", "filling": 0.0, "share_on_the_near_atoms": 0.51, "largest_shares": {"Si110": 0.36}}], "included_correction_for_periodic_images_eV": 0.79}, {"charge": "+2", "net_spin_moment_mu_B": 1, "atoms": [{"atom": "H245", "bonds_angstrom": {"N158": 1.028}, "iao_charge": 0.32}, {"atom": "H246", "bonds_angstrom": {"N128": 1.018}, "iao_charge": 0.32}, {"atom": "Si215", "bonds_angstrom": {"O235": 1.617, "N141": 1.72, "N158": 1.894, "Si180": 2.364}, "bond_angles_degrees": [85.1, 103.1, 105.5, 108.8, 122.7, 125.4], "iao_charge": 1.15, "iao_charge_in_the_clean_stack": 1.55}, {"atom": "Si112", "bonds_angstrom": {"O235": 1.684, "N128": 1.76, "Si103": 2.341, "Si104": 2.46}, "bond_angles_degrees": [99.8, 102.2, 107.1, 108.7, 111.7, 127.1], "iao_charge": 0.89, "iao_charge_in_the_clean_stack": 0.84}, {"atom": "Si110", "bonds_angstrom": {"N157": 1.779, "Si102": 2.303, "Si101": 2.306}, "bond_angles_degrees": [114.0, 115.8, 117.3], "iao_charge": 0.35, "iao_charge_in_the_clean_stack": 0.83}, {"atom": "N128", "bonds_angstrom": {"H246": 1.018, "Si189": 1.693, "Si112": 1.76}, "bond_angles_degrees": [107.2, 110.5, 140.7], "iao_charge_in_the_clean_stack": -1.09}, {"atom": "Si199", "bonds_angstrom": {"N159": 1.659, "N146": 1.693, "N141": 1.732, "O228": 1.823}, "bond_angles_degrees": [84.0, 107.8, 110.5, 111.8, 117.5, 119.5], "iao_charge": 1.54, "iao_charge_in_the_clean_stack": 1.48}, {"atom": "Si180", "bonds_angstrom": {"O223": 1.645, "N131": 1.682, "N138": 1.746, "Si215": 2.364}, "bond_angles_degrees": [95.1, 97.1, 106.4, 109.7, 116.4, 132.4], "iao_charge": 1.27, "iao_charge_in_the_clean_stack": 1.65}], "distances_across_the_defect_angstrom": {"Si215–Si112": 3.03, "Si215–Si110": 3.62, "Si112–Si110": 3.95}, "new_bonds_angstrom": {"Si112–O235": 1.68, "N128–H246": 1.02, "N158–H245": 1.03, "Si180–Si215": 2.36, "Si199–O228": 1.82}, "broken_bonds_angstrom": {"N128–Si199": 3.25, "Si180–O235": 3.55}, "largest_move_of_a_host_atom_angstrom": {"within 5 Å": 2.43, "beyond": 0.33}, "hirshfeld_spins": {"Si110": 0.49}, "hyperfine_couplings_MHz": [{"atom": "Si110", "isotope": "Si-29", "isotropic": -255.5, "principal_values": [-403.3, -184.2, -179.1]}, {"atom": "O235", "isotope": "O-17", "isotropic": -73.2, "principal_values": [-84.7, -67.5, -67.3]}, {"atom": "Si95", "isotope": "Si-29", "isotropic": -44.2, "principal_values": [-50.7, -41.8, -40.1]}, {"atom": "Si102", "isotope": "Si-29", "isotropic": 15.3, "principal_values": [13.8, 15.4, 16.7]}], "localised_orbitals": [{"eV": -0.18, "spin": "up", "filling": 1.0, "share_on_the_near_atoms": 0.53, "largest_shares": {"Si110": 0.38}}], "included_correction_for_periodic_images_eV": 0.35}, {"charge": "+1", "net_spin_moment_mu_B": 0, "atoms": [{"atom": "H245", "bonds_angstrom": {"N157": 1.015}, "iao_charge": 0.3}, {"atom": "H246", "bonds_angstrom": {"N138": 1.026}, "iao_charge": 0.34}, {"atom": "Si215", "bonds_angstrom": {"O235": 1.648, "N158": 1.741, "N141": 1.75, "Si110": 2.407}, "bond_angles_degrees": [102.6, 103.4, 104.4, 107.0, 112.0, 125.3], "iao_charge": 1.25, "iao_charge_in_the_clean_stack": 1.55}, {"atom": "Si112", "bonds_angstrom": {"N128": 1.747, "Si103": 2.34, "Si104": 2.361, "Si110": 2.377}, "bond_angles_degrees": [96.0, 99.8, 110.4, 113.1, 115.6, 118.6], "iao_charge": 0.45, "iao_charge_in_the_clean_stack": 0.84}, {"atom": "Si110", "bonds_angstrom": {"Si112": 2.377, "Si215": 2.407, "Si101": 2.416, "Si102": 2.428}, "bond_angles_degrees": [89.0, 98.2, 106.0, 113.0, 120.8, 128.3], "iao_charge": -0.15, "iao_charge_in_the_clean_stack": 0.83}, {"atom": "N157", "bonds_angstrom": {"H245": 1.015, "Si216": 1.711, "Si109": 1.75}, "bond_angles_degrees": [112.0, 113.5, 133.2], "iao_charge_in_the_clean_stack": -1.05}], "distances_across_the_defect_angstrom": {"Si112–Si110": 2.38, "Si215–Si110": 2.41, "Si215–Si112": 3.35}, "new_bonds_angstrom": {"Si110–Si112": 2.38, "Si110–Si215": 2.41, "N138–H246": 1.03, "N157–H245": 1.02}, "broken_bonds_angstrom": {"Si110–N157": 3.32}, "largest_move_of_a_host_atom_angstrom": {"beyond": 0.19}, "included_correction_for_periodic_images_eV": 0.11, "near_atoms_angstrom": {"Si110": [0.03, -0.23, -0.99], "Si215": [-0.16, -0.07, 1.4], "Si112": [-0.04, 2.14, -1.12], "O235": [-1.78, 0.07, 1.63], "H245": [0.17, -2.64, -0.5], "N158": [0.24, -1.56, 2.2], "N141": [0.6, 2.39], "N128": [0.02, 2.84, 0.48], "Si101": [-1.82, -1.03, -2.32], "Si102": [1.84, -1.2, -2.29], "Si199": [1.39, 2.5, 1.55], "N157": [-0.29, -3.38, 0.01], "Si216": [-0.72, -2.94, 1.61], "Si180": [-2.59, -0.93, 2.61], "N159": [2.96, 1.88, 1.48], "Si104": [1.99, 2.38, -2.31], "Si103": [-2.06, 2.41, -2.28], "N138": [-2.51, -2.52, 1.7], "Si116": [-3.84, -0.93, -1.19], "Si118": [-3.77, -2.71, 0.22], "H246": [-2.83, -3.23, 2.37], "Si109": [-0.19, -4.92, -0.82]}}, {"charge": "0", "net_spin_moment_mu_B": 1, "atoms": [{"atom": "H245", "bonds_angstrom": {"Si215": 1.479}, "iao_charge": -0.17}, {"atom": "H246", "bonds_angstrom": {"Si110": 1.466}, "iao_charge": -0.14}, {"atom": "Si215", "bonds_angstrom": {"H245": 1.479, "O235": 1.625, "N141": 1.723, "N158": 1.742}, "bond_angles_degrees": [98.9, 104.6, 109.5, 110.8, 114.7, 118.2], "iao_charge": 1.35, "iao_charge_in_the_clean_stack": 1.55}, {"atom": "Si112", "bonds_angstrom": {"N128": 1.728, "Si103": 2.322, "Si104": 2.346}, "bond_angles_degrees": [116.3, 116.9, 121.1], "iao_charge": 0.38, "iao_charge_in_the_clean_stack": 0.84}, {"atom": "Si110", "bonds_angstrom": {"H246": 1.466, "N157": 1.768, "Si101": 2.327, "Si102": 2.369}, "bond_angles_degrees": [96.4, 99.7, 109.2, 115.2, 115.9, 118.5], "iao_charge": 0.55, "iao_charge_in_the_clean_stack": 0.83}], "distances_across_the_defect_angstrom": {"Si215–Si112": 3.35, "Si215–Si110": 3.45, "Si112–Si110": 4.07}, "new_bonds_angstrom": {"Si110–H246": 1.47, "Si215–H245": 1.48}, "largest_move_of_a_host_atom_angstrom": {"within 5 Å": 0.46, "beyond": 0.22}, "hirshfeld_spins": {"Si112": 0.44}, "hyperfine_couplings_MHz": [{"atom": "Si112", "isotope": "Si-29", "isotropic": -187.7, "principal_values": [-309.0, -128.0, -126.0]}, {"atom": "Si215", "isotope": "Si-29", "isotropic": -75.4, "principal_values": [-86.8, -69.8, -69.7]}, {"atom": "Si93", "isotope": "Si-29", "isotropic": -66.3, "principal_values": [-73.6, -63.7, -61.4]}, {"atom": "Si97", "isotope": "Si-29", "isotropic": -55.3, "principal_values": [-62.1, -53.1, -50.6]}], "localised_orbitals": [{"eV": 0.43, "spin": "up", "filling": 1.0, "share_on_the_near_atoms": 0.68, "largest_shares": {"Si112": 0.36, "H245": 0.07}}], "included_correction_for_periodic_images_eV": 0.0}, {"charge": "−1", "net_spin_moment_mu_B": 0, "atoms": [{"atom": "H245", "bonds_angstrom": {"Si112": 1.502}, "iao_charge": -0.14}, {"atom": "H246", "bonds_angstrom": {"Si215": 1.502}, "iao_charge": -0.19}, {"atom": "Si215", "bonds_angstrom": {"H246": 1.502, "O235": 1.67, "N158": 1.756, "N141": 1.854}, "bond_angles_degrees": [86.3, 95.6, 102.3, 102.6, 118.9, 137.1], "iao_charge": 1.2, "iao_charge_in_the_clean_stack": 1.55}, {"atom": "Si112", "bonds_angstrom": {"H245": 1.502, "N128": 1.728, "Si103": 2.331, "Si104": 2.383}, "bond_angles_degrees": [89.2, 103.4, 111.7, 112.2, 115.3, 121.1], "iao_charge": 0.55, "iao_charge_in_the_clean_stack": 0.84}, {"atom": "Si110", "bonds_angstrom": {"N157": 1.817, "Si101": 2.371, "Si102": 2.414}, "bond_angles_degrees": [98.7, 109.5, 110.3], "iao_charge": 0.22, "iao_charge_in_the_clean_stack": 0.83}], "distances_across_the_defect_angstrom": {"Si215–Si110": 2.66, "Si215–Si112": 3.24, "Si112–Si110": 3.74}, "new_bonds_angstrom": {"Si112–H245": 1.5, "Si215–H246": 1.5}, "largest_move_of_a_host_atom_angstrom": {"within 5 Å": 0.41, "beyond": 0.22}, "localised_orbitals": [{"eV": 0.13, "spin": "both", "filling": 1.0, "share_on_the_near_atoms": 0.64, "largest_shares": {"Si110": 0.23, "Si101": 0.07, "Si215": 0.06, "H246": 0.06}}], "included_correction_for_periodic_images_eV": 0.08}], "hydrogen's_vibrations_in_r²SCAN": {"charge": "+1", "stretches_with_only_that_bond's_atoms_moving_per_cm": [{"bond": "N138–H246", "length_angstrom": 1.028, "with_H": {"harmonic": 3345, "anharmonic_fundamental": 3194}, "with_D": {"harmonic": 2444, "anharmonic_fundamental": 2363}}], "harmonic_modes_of_its_H_with_all_other_atoms_held_per_cm": [303, 1019, 1060, 1109, 3239, 3311], "their_zero_point_energy_eV": {"H": 0.622, "D": 0.44}}, "higher_forms_with_the_passivant": {"charge +3": {"r²SCAN": [{"eV_higher": 0.74, "net_spin_moment_mu_B": 0, "new_bonds_angstrom": {"Si112–O235": 1.73, "N128–H246": 1.03, "N158–H245": 1.03, "Si180–Si215": 2.37}, "broken_bonds_angstrom": {"Si180–O235": 3.58}}, {"eV_higher": 1.63, "net_spin_moment_mu_B": 0, "new_bonds_angstrom": {"Si110–O235": 1.72, "N141–H245": 1.03, "N157–H246": 1.03, "Si180–Si215": 2.33}, "broken_bonds_angstrom": {"Si180–O235": 3.53}}, {"eV_higher": 2.09, "net_spin_moment_mu_B": 0, "new_bonds_angstrom": {"Si112–O235": 1.72, "N128–H245": 1.03, "N141–H246": 1.03, "Si180–Si215": 2.34}, "broken_bonds_angstrom": {"Si180–O235": 3.63}}]}, "charge +1": {"HSE06": [{"eV_higher": 0.25, "net_spin_moment_mu_B": 0, "new_bonds_angstrom": {"Si110–H246": 1.47, "Si112–H245": 1.8, "Si215–H245": 1.59}}], "r²SCAN": [{"eV_higher": 0.07, "net_spin_moment_mu_B": 0, "new_bonds_angstrom": {"Si110–H246": 1.47, "Si112–H245": 1.78}}, {"eV_higher": 0.33, "net_spin_moment_mu_B": 0, "new_bonds_angstrom": {"Si110–N158": 1.91, "Si112–H245": 1.51, "N158–H246": 1.03, "Si195–Si215": 2.32}, "broken_bonds_angstrom": {"N158–Si195": 3.26}}, {"eV_higher": 0.38, "net_spin_moment_mu_B": 0, "new_bonds_angstrom": {"Si110–H246": 1.49, "Si112–Si215": 2.59, "N128–H245": 1.03}}, {"eV_higher": 0.43, "net_spin_moment_mu_B": 0, "new_bonds_angstrom": {"Si110–H246": 1.69, "Si112–H245": 1.47, "Si215–H246": 1.64}}, {"eV_higher": 0.59, "net_spin_moment_mu_B": 0, "new_bonds_angstrom": {"Si110–Si215": 2.57, "Si112–H246": 1.53, "N158–H245": 1.03}}, {"eV_higher": 0.87, "net_spin_moment_mu_B": 0, "new_bonds_angstrom": {"Si110–H246": 1.49, "Si112–Si215": 2.53, "O235–H245": 1.0}}, {"eV_higher": 0.97, "net_spin_moment_mu_B": 0, "new_bonds_angstrom": {"Si110–Si215": 2.48, "N128–H245": 1.03, "N157–H246": 1.04}}, {"eV_higher": 1.49, "net_spin_moment_mu_B": 0, "new_bonds_angstrom": {"Si110–Si215": 2.49, "Si112–Si215": 2.61, "N128–H246": 1.02, "N158–H245": 1.05}}, {"eV_higher": 1.57, "net_spin_moment_mu_B": 0, "new_bonds_angstrom": {"Si110–Si215": 2.54, "Si112–Si215": 2.6, "N157–H245": 1.03, "N159–H246": 1.03}}, {"eV_higher": 2.29, "net_spin_moment_mu_B": 0, "new_bonds_angstrom": {"Si110–Si215": 2.4, "Si112–Si215": 2.48, "N158–H246": 1.04}, "broken_bonds_angstrom": {"N141–Si215": 2.33}}]}, "charge 0": {"r²SCAN": [{"eV_higher": 0.07, "net_spin_moment_mu_B": 1, "new_bonds_angstrom": {"Si112–H245": 1.5, "Si215–H246": 1.46}}]}, "charge −1": {"r²SCAN": [{"eV_higher": 0.06, "net_spin_moment_mu_B": 0, "new_bonds_angstrom": {"Si110–Si215": 2.35, "Si112–H245": 1.5, "N141–Si188": 1.95, "Si215–H246": 1.46}, "broken_bonds_angstrom": {"N141–Si215": 3.06}}, {"eV_higher": 0.13, "net_spin_moment_mu_B": 0, "new_bonds_angstrom": {"Si110–H246": 1.47, "Si215–H245": 1.46}}, {"eV_higher": 0.36, "net_spin_moment_mu_B": 0, "new_bonds_angstrom": {"Si112–H245": 1.48, "Si215–H246": 1.45}}]}}, "binding_energy_in_a_second_code_eV": {"about": "r²SCAN single points on the same structures, against 2 free H atoms, with both cells in charge 0 and no correction for their images.", "VASP 6.6.1": 5.06, "our DFT code": 5.04}, "run_times": ["r²SCAN relaxation in our DFT code, 38 runs (243 to 245 atoms): 43 to 1,125 s each on 16 vCPUs (AMD EPYC, AMD EPYC 9755, Intel Xeon, Intel Xeon 6975P-C).", "search of the defect's forms with the learned potential PET-MAD, 6 runs (243 to 245 atoms): 266 to 470 s each on 16 vCPUs (AMD EPYC, Intel Xeon).", "r²SCAN single point with a search for lower states in our DFT code, 4 runs (243 to 244 atoms): 87 to 156 s each on 16 vCPUs (AMD EPYC).", "r²SCAN rough single points on the proposed forms in our DFT code, 20 runs (243 to 245 atoms): 26 to 168 s each on 16 vCPUs (AMD EPYC, Intel Xeon, Intel Xeon 6975P-C).", "relaxations with a learned potential, and not DFT, 19 runs (243 to 245 atoms): 7 to 18 s each on one shared H100.", "HSE06 relaxation in our DFT code, 6 runs (243 to 244 atoms): 220 to 1,305 s each on 16 vCPUs (AMD EPYC, AMD EPYC 9755, Intel Xeon).", "HSE06 single point with a search for lower states in our DFT code, 4 runs (243 to 244 atoms): 364 to 881 s each on 32 vCPUs (AMD EPYC, Intel Xeon).", "HISS single point with a search for lower states in our DFT code, 4 runs (243 to 244 atoms): 365 to 1,758 s each on 32 vCPUs (AMD EPYC, Intel Xeon).", "TASK single point with a search for lower states in our DFT code, 4 runs (243 to 244 atoms): 93 to 460 s each on 16 vCPUs (AMD EPYC, Intel Xeon).", "r²SCAN relaxation in our DFT code, 67 runs (244 to 245 atoms): 10 to 27 s each on one H100.", "r²SCAN single point with a search for lower states in our DFT code, 9 runs (245 atoms): 11 to 18 s each on one H100.", "HSE06 relaxation in our DFT code, 12 runs (245 atoms): 15 to 26 s each on one H100.", "HSE06 single point with a search for lower states in our DFT code, 8 runs (245 atoms): 30 to 35 s each on one H100.", "HISS single point with a search for lower states in our DFT code, 5 runs (245 atoms): 43 to 45 s each on one H100.", "TASK single point with a search for lower states in our DFT code, 5 runs (245 atoms): 11 to 17 s each on one H100.", "r²SCAN displacements of hydrogen in our DFT code (245 atoms): 703 s on 16 vCPUs (Intel Xeon 6975P-C)."]}